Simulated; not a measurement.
{"formula": "LaYRu2Si4", "space_group": "Pm", "property": "optical response and colour of a metal", "method": {"name": "r²SCAN", "program": "dft", "known_error": "In our tests on 21 metals, its reflectance near 633 nm missed the measured one by 4 percentage points in the median, but by 19 to 28 in copper, TiN and AuAl₂, and in an earlier test by 38 in VN."}, "notes": ["The spectrum is that of independent particles, without local fields or spin–orbit coupling. The free electrons' damping isn't calculated, but taken as 0.1 eV. The transitions between bands are smeared by 0.1 eV, and their lifetimes, which would smooth peaks and dips, are left out.", "A reflectance is a flat surface's at normal incidence, and the colour is that of its mirror reflection in daylight. They and ε are means over polarisations. The film is free-standing and has that mean ε, and the sunlight is AM1.5G. The sphere is far smaller than the wavelength, and a value for a range is a mean over photon energy.", "r²SCAN misplaces the f levels of La, so the transitions from or to them are unreliable.", "The lowest plasmon is taken as the first energy at which ε₁ rises through zero with an ε₂ under 2, or under 5 if that zero is sharp. The strongest peak of energy loss can lie far higher. Over 8 eV ε₁ often grazes zero, so the plasmon can be many eV wide, and another zero could have counted. Its energy hasn't been tested against measurement."], "structure": {"cell": {"a": 4.469, "b": 4.078, "c": 8.266, "beta": 102.38}, "sites": [["La", "1a", 0, 0, 0], ["Y", "1b", 0.1801, 0.5, 0.4044], ["Ru", "1a", 0.7053, 0, 0.5833], ["Ru", "1b", 0.4697, 0.5, 0.8085], ["Si", "1a", 0.2561, 0, 0.6879], ["Si", "1a", 0.6256, 0, 0.2927], ["Si", "1b", 0.5528, 0.5, 0.1102], ["Si", "1b", 0.9198, 0.5, 0.7013]], "relaxed_in": "r²SCAN", "starting_structure": "a calculated one from the Open Quantum Materials Database"}, "values": {"unscreened_plasma_energy_of_free_electrons_eV": 3.49, "least_unscreened_plasma_energy_over_polarisations_eV": 2.77, "polarisation_of_plasmon_and_onset": "in the direction in which the crystal conducts best", "lowest_plasmon_eV": 16.3, "interband_onset_eV": null, "reflectance_percent": {"450 nm": 43, "550 nm": 44, "633 nm": 42, "650 nm": 41}, "permittivity_at_633_nm": {"ε1": 7.3, "ε2": 14}, "interband_ε2": {"0.5 eV": 41, "0.75 eV": 31, "1 eV": 17, "1.25 eV": 17, "1.5 eV": 17, "2 eV": 14, "3 eV": 14, "5 eV": 9.2}, "colour_CIELAB": {"L*": 72, "a*": -1, "b*": 1, "C*": 1}, "sunlight_absorbed_by_an_opaque_piece_percent": 52, "daylight_through_a_10_nm_film_percent": 30, "width_of_hyperbolic_range_eV": 0.0, "absorption_of_a_small_sphere_in_water_um2_per_um3": {"400 to 700 nm": 13, "700 to 1350 nm": 7.0}, "mean_interband_ε2_from_800_to_2500_nm": 23}, "ground_state": {"method": "r²SCAN", "program": "dft", "energy_above_hull_meV_per_atom": 3, "magnetic_order": "none"}, "notes_on_the_results": {"notes": ["The free electrons' plasma energy is 3.49 eV (3.9 along b, 3.7 nearly perpendicular to the bc plane and 2.8 at 5° from c). The plasmon is given for light polarised in the direction in which the crystal conducts best. That polarisation's ε₁ first rises through zero at 1.06 eV, but with an ε₂ of 20 that is too damped to count as a plasmon. The lowest zero that is sharp, or has little loss, is the plasmon at 16.30 eV.", "For light polarised in the direction in which the crystal conducts best, the ε₂ of the transitions between bands is already over 1 at 0.3 eV, the lowest energy that is looked at, so no onset is given. A clear window, in which it stays under 1 just above the plasmon, is looked for only where the plasmon lies under 5 eV.", "At 633 nm, depending on the polarisation, the reflectance runs from 40 to 45%, a contrast of 6 points by the unrounded values.", "The absorption of a small sphere of it in water has no strong, clear peak between 0.5 and 5 eV, but rises to 51 μm² per μm³ by 5 eV. The sphere's plasmon needs ε₁ near −3.5 and a small ε₂.", "From 4.41 eV to 6.48 eV, ε₁ is negative for one polarisation and positive for another, and that is the widest of several such stretches. But to count as hyperbolic it has to be larger in size than ε₂ in both, and no such range is 0.05 eV wide. Within that stretch it comes nearest at 6.12 eV, where ε is −1.1 + 7.4i at 30° from c and 1.1 + 8.9i at 18° from a."]}, "run_times": {"this_property": ["r²SCAN single point with independent-particle optics (8 atoms, 450 k-points, 71 empty bands, k·p interpolation between the k-points): 36 min on 4 vCPUs (AMD EPYC)."]}}